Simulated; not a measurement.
{"formula": "ScNiC2", "space_group": "P4/nmm", "property": "vacancy", "of": {"defect": "C vacancy", "site": ["C", "2c", 0.25, 0.25, 0.6466], "charge": 0}, "method": {"name": "r²SCAN supercell, relaxed in a fixed cell", "program": "dft", "known_error": "In 25 pure metals the vacancy's energy was 0.3 eV from the measured one on average and up to 1.1 eV off; no alloy or metallic compound was checked, and of magnetic compounds only two oxides, whose O vacancies were 0.3 and 0.9 eV too high."}, "notes": ["It is in a supercell of 64 atoms that repeats every 9.5 Å.", "An element's sites are numbered in the order in which the structure lists them.", "The remaining notes are on the crystal's structure and ground state.", "A real form can lie above another if it is made at high pressure or temperature. DFT can also misrank two forms, as r²SCAN puts rutile above anatase, and hcp Co above bcc."], "caution": "Some of these results are doubtful; see the notes after them.", "structure": {"origin_choice": 2, "cell": {"a": 3.347, "c": 7.257}, "sites": [["Sc", "2c", 0.25, 0.25, 0.3429], ["Ni", "2a", 0.75, 0.25, 0], ["C", "2c", 0.25, 0.25, 0.6466], ["C", "2c", 0.25, 0.25, 0.8355]], "relaxed_in": "r²SCAN", "starting_structure": "a calculated one from the Materials Project"}, "values": {"formation_energy_with_its_atom_put_in_its_element_eV": 1.12, "the_same_with_no_atom_moved_eV": 1.54, "element_as": "graphite (space group P6_3/mmc)", "change_of_net_moment_muB": 0.0}, "ground_state": {"method": "r²SCAN", "program": "dft", "energy_above_hull_meV_per_atom": 19, "magnetic_order": "none"}, "notes_on_the_results": {"notes": ["Of the sites that DFT relaxed, the cheapest is C1.", "Relaxing moves the nearest atom, C, by 0.13 Å inwards.", "A learned potential (PET-OMat) gave DFT its first guesses, and found no other low minimum by pushing the atoms around this vacancy. Also relaxed: C2, 0.19 eV higher (its largest move is C's 0.22 Å).", "The crystal lies above a mixture that has elemental C, so C's chemical potential in it may be above the element's, which would raise the energy by as much.", "The remaining notes are on the crystal's structure and ground state.", "The crystal lies 19 meV per atom above another structure of this formula, one built by analogy with a form of LuNiC₂, in space group Amm2."]}, "run_times": {"this_property": ["The learned potential PET-OMat, relaxations of a supercell with a vacancy (63 atoms, 2 defect positions): 47 s on 16 vCPUs (Intel Xeon).", "r²SCAN relaxation in a fixed cell, 3 runs (3×3×3 k-mesh): from 31 s (64 atoms, 5 steps) to 42 s (63 atoms, 6 steps) on 16 vCPUs (Intel Xeon), summing to 1.8 min.", "r²SCAN single point, 8 runs (63 atoms): from 20 s (3×3×3 k-mesh) to 2.6 min (6×6×6 k-mesh) on 16 vCPUs (Intel Xeon), summing to 8.8 min.", "r²SCAN single point, 2 runs (8 atoms): 4 s (216 k-points) and 12 s (1,728 k-points) on 4 vCPUs (Intel Xeon).", "Together these used 3.1 vCPU-hours.", "Its runs, timed or not, include those on the perfect crystal, but not any shared ones behind its element's energy."]}}